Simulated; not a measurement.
{"formula": "Ra2YbNbO6", "space_group": "Fm-3m", "property": "magnetic ordering temperature, exchange couplings and magnons", "method": {"name": "r²SCAN fit to collinear orders' energies, with a classical Monte Carlo", "program": "The DFT code and UppASD 6.0.2", "known_error": "Our tests had too few crystals with such spins to give its error."}, "notes": ["These values belong to the calculated collinear order, which may well not be the real one, and another order would have others.", "The Curie–Weiss temperature is much rougher than an ordering temperature, and can have the wrong sign where couplings compete.", "With the same couplings, quantum spins S would have mean-field and Curie–Weiss temperatures (S + 1)/S times as large as these classical ones.", "The remaining notes are on the crystal's structure and ground state.", "Nearly all the compounds of Ra from which the hull is built are copies of like elements' compounds, so a missing competing phase is likelier than usual.", "r²SCAN binds trivalent Yb too weakly, by about 0.6 eV for each Yb atom beyond its usual error, and divalent YbCl₂ by 0.4, in our tests against measurement. It also puts Yb's filled 4f levels too high, which narrows the gap of a compound of divalent Yb or closes it.", "Beside the open 4f shell of trivalent Ce, Eu or Yb, the gap in r²SCAN usually opens at the 4f levels, and was 4 to 8 times too narrow in our tests on five oxides.", "With spin–orbit coupling a gap in r²SCAN is usually too narrow, so it needn't be nearer the real one than the gap without.", "r²SCAN can choose the wrong magnetic order, or give one to a crystal that really has none."], "caution": "Some of these results are doubtful; see the notes after them.", "values": {"curie_temperature_K": null}, "structure": {"cell": {"a": 8.485}, "sites": [["Ra", "8c", 0.25, 0.25, 0.25], ["Yb", "4a", 0, 0, 0], ["Nb", "4b", 0.5, 0.5, 0.5], ["O", "24e", 0.2632, 0, 0]], "relaxed_in": "r²SCAN", "starting_structure": "a guess, made by putting other elements into another crystal's structure, with its cell estimated from like compounds, by learned potentials and a fit to DFT's volumes"}, "ground_state": {"method": "r²SCAN", "program": "dft", "energy_above_hull_meV_per_atom": 0, "magnetic_order": "ferromagnetic", "kind_of_order_is_decided_in_this_method": false}, "notes_on_the_results": {"notes": ["Because of the f moments of Yb, none of the figures below is given as a value.", "The couplings are from the energies of collinear orders, with the relaxed crystal held. 10 runs were made, in cells of up to 40 atoms, of which 3 are left out, for moments that changed their sizes or directions. The k-meshes have 32 to 64 points.", "They are fitted to E = −Σ J e·e over pairs of unit vectors, so a positive J favours parallel spins. There are 2 couplings, out to 8.5 Å, which take in those of longer bonds. They have as many terms as there are energies, so nothing tests the fit. The spins are Yb 1.0 μB, by the orders' net moments. Spin–orbit coupling is left out, and the functional describes the f moments of Yb badly, so what follows may be far from the truth. One of the orders lies 570 meV per spin below the calculated order.", "The chief couplings in meV, each with the first atom's number of such neighbours: Yb–Yb +71.7 (12 at 6.00 Å), −167.3 (6 at 8.49 Å).", "All of one atom's couplings add up to: Yb −143 meV.", "Cooled in UppASD, the model ends in a spiral or canted state, 570 meV per spin below this order. In that state the Yb–Yb pairs at 6.00 Å that are parallel in this order have a mean cosine of 0.00, and the Yb–Yb pairs at 8.49 Å that are parallel in this order have a mean cosine of −1.00.", "In a classical Monte Carlo (UppASD) the cooled state orders at 2710 K, against 3880 K in mean field. That state isn't the collinear order that was calculated. The order's stiffness depends on distant couplings, which stand in for all longer ones, so the Monte Carlo's figure is rough. The Curie–Weiss temperature is −555 K for these classical spins.", "The remaining notes are on the crystal's structure and ground state.", "The magnetic order is undecided, since the lowest states are too close to rank with confidence."]}, "run_times": {"this_property": ["r²SCAN single point, 4 runs (20 atoms, 64 k-points, spin-polarised): 2.1 to 3.5 min each on 4 vCPUs (Intel Xeon), summing to 11 min.", "r²SCAN single point, 6 runs (40 atoms, spin-polarised): from 72 s (32 k-points) to 10 min (36 k-points) on 16 vCPUs (Intel Xeon), summing to 25 min.", "UppASD, classical Heisenberg Monte Carlo temperature scan with the model's ground state (1 spin and 9 couplings per cell, supercells of some thousands of spins): 36 s on 16 vCPUs (AMD EPYC).", "Together these used 7.7 vCPU-hours."]}}